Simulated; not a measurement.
{"formula": "LiCeZrS4", "space_group": "Imma", "property": "relaxed structure and formation energy", "method": {"name": "r²SCAN", "program": "dft", "known_error": "On compounds other than oxides and halides in our tests, it missed measured formation enthalpies by 0.06 eV per atom and volumes by 1.6% on average. Its competing phases and elements may have used any of our builds. Put on one zero, their energies agreed within 0.13 meV per atom in nine of ten, but about one magnetic run in fifty ended in another state."}, "notes": ["A learned potential took the relaxation's first steps, and DFT finished it. No distortion of lower symmetry was looked for, except any that an order of spins or orbitals brings, so the crystal may be unstable against one.", "The hull is built from a list of measured and predicted phases of these elements, in the same method. Most of those were relaxed by a learned potential and then loosely by DFT, which in a few left the potential's cell as it was.", "In our tests the cohesive energies of 22 transition metals missed by 0.4 eV per atom on average, and a compound carries its elements' errors in proportion.", "The states at the Fermi level are averaged over about 0.1 eV.", "A label such as S1 counts that element's sites, in the structure's order.", "The formation energy is relative to bcc Li, fcc Ce, ω-Zr (lower in r²SCAN than its usual form) and orthorhombic S₈.", "Our list of phases has no other structure of this formula, so none was compared.", "r²SCAN leaves the 4f electron of trivalent Ce at the Fermi level, which can make an insulator a metal. A partly filled 4f shell has several states in r²SCAN, and a calculation can end in one that is up to 0.1 eV per atom above the lowest.", "r²SCAN can give a metal moments that are too large, or that the real one lacks, and can choose the wrong order.", "The moment on Ce is the spin alone, without the orbital moment, which opposes the spin and is usually larger."], "caution": "Some of these results are doubtful; see the notes after them.", "values": {"formation_energy_eV_per_atom": -1.946, "energy_above_hull_meV_per_atom": 70, "cohesive_energy_eV_per_atom": 5.24, "band_gap_eV": 0.0, "states_at_fermi_level_per_eV_per_atom": 0.31, "unenhanced_sommerfeld_coefficient_mJ_per_K2_per_mol_of_atoms": 0.72, "density_g_per_cm3": 3.49, "volume_Å3_per_atom": 24.88, "magnetic_order": "ferromagnetic", "kind_of_order_is_decided_in_this_method": false, "net_moment_μB_per_formula_unit": 0.98, "dimensions_of_bonding": 3, "is_polar": false, "nearest_neighbours_Å": {"Li–S": 2.46, "Zr–S": 2.56, "Ce–S": 2.81}, "neighbours": {"Li": "4 S (2 at 2.46 and 2 at 2.72 Å) [LiS₄ tetrahedron, uneven bonds, angles 99 to 116°]", "Ce": "6 S (4 at 2.81 and 2 at 2.84 Å) [CeS₆ octahedron, angles 81 to 99°]", "Zr": "6 S (2 at 2.56 and 4 at 2.61 Å) [ZrS₆ octahedron]", "S1": "2 Zr at 2.61 Å, 1 Li at 2.72 Å and 1 Ce at 2.84 Å", "S2": "1 Li at 2.46 Å, 1 Zr at 2.56 Å and 2 Ce at 2.81 Å"}, "shortest_distances_of_other_pairs_Å": {"Zr–Zr": 3.77, "Ce–Zr": 3.96}, "lowest_mixture_of_other_formulas": [{"formula": "Ce2ZrS5", "space_group": "Pnma", "share_of_atoms": 0.571, "formation_energy_eV_per_atom": -2.23, "structure_is_from": "the Materials Project"}, {"formula": "Li2ZrS3", "space_group": "C2/m", "share_of_atoms": 0.429, "formation_energy_eV_per_atom": -1.732, "structure_is_by_analogy": true}], "energy_above_that_mixture_meV_per_atom": 70}, "structure": {"cell": {"a": 7.547, "b": 8.215, "c": 11.237}, "sites": [["Li", "4e", 0, 0.25, 0.62], ["Ce", "4a", 0, 0, 0], ["Zr", "4c", 0.25, 0.25, 0.25], ["S", "8h", 0, 0.0312, 0.2518], ["S", "8i", 0.2522, 0.25, 0.0218]], "relaxed_in": "r²SCAN", "before_relaxation": {"source": "a calculated one from the Alexandria database", "space_group": "Imma", "cell": {"a": 7.491, "b": 8.197, "c": 11.119}, "sites": [["Li", "4e", 0, 0.25, 0.6278], ["Ce", "4a", 0, 0, 0], ["Zr", "4c", 0.25, 0.25, 0.25], ["S", "8h", 0, 0.0276, 0.2507], ["S", "8i", 0.2489, 0.25, 0.0173]]}}, "notes_on_the_results": {"notes": ["Through its 4 S, Li shares corners with 6 Ce and 6 Zr. Through its 6 S, Ce shares edges with 2 Ce and 4 Zr, and corners with 6 Li. Through its 6 S, Zr shares edges with 4 Ce and 2 Zr, and corners with 6 Li.", "The magnetic order is undecided, since the lowest states are too close to rank with confidence."]}, "run_times": {"relaxation_and_ground_state": ["The learned potential PET-MAD, first guess at the structure, which DFT may not use (14 atoms): 25 s on 4 vCPUs (Intel Xeon).", "r²SCAN single point (14 atoms, 3×3×3 k-mesh, spin-polarised): 85 s on 4 vCPUs (Intel Xeon).", "r²SCAN single point, 5 runs (spin-polarised): from 32 s (14 atoms, 5×5×5 k-mesh, light settings) to 2.8 min (14 atoms, 288 k-points) on 16 vCPUs (Intel Xeon), summing to 6.2 min.", "r²SCAN relaxation (14 atoms, 5×5×5 k-mesh, spin-polarised, 8 steps): 3.7 min on 16 vCPUs (Intel Xeon).", "r²SCAN single point (14 atoms, 5×5×5 k-mesh, light settings): 20 s on 4 vCPUs (Intel Xeon).", "r²SCAN single point, 5 runs (28 atoms, spin-polarised): from 36 s (64 k-points, light settings) to 1.8 min (144 k-points) on 16 vCPUs (Intel Xeon), summing to 4.8 min.", "r²SCAN single point with band energies, 2 runs (14 atoms, 288 k-points, spin-polarised): 98 s (bands at 4 k-points) and 2.6 min (bands at 123 k-points) on 16 vCPUs (Intel Xeon).", "Together these used 5.2 vCPU-hours."]}}